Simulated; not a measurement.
{"formula": "Pt5AuZn2", "space_group": "Pbam", "property": "electric field gradients and quadrupole couplings", "method": {"name": "r²SCAN", "program": "dft", "known_error": "These runs use's own PAW data, which differ from the ground state's."}, "notes": ["The gradients are for atoms at rest. Vzz is the tensor's principal value of largest size. A coupling is the size of eQVzz/h, for the isotope's tabulated quadrupole moment Q (Stone, IAEA, INDC(NDS)-0833, 2021). A site's number counts its element's sites in the structure's order.", "Spin–orbit coupling is left out, which can move the gradients at and beside Pt and Au. In our tests it moved some heavy elements' by next to nothing, and Bi's in Bi₂Se₃ by over half."], "caution": "Some of these results are doubtful; see the notes after them.", "values": {"sites": {"Pt1": {"Vzz_1e21_V_per_m2": -7.19, "asymmetry": 0.25}, "Pt2": {"Vzz_1e21_V_per_m2": -7.23, "asymmetry": 0.52}, "Pt3": {"Vzz_1e21_V_per_m2": -9.11, "asymmetry": 0.22}, "Au": {"Vzz_1e21_V_per_m2": -12.6, "asymmetry": 0.17, "Vzz_axis": "at 42° to its shortest bond (to Pt)", "isotope": "197Au", "quadrupole_coupling_size_MHz": 166, "highest_NQR_line_MHz": 83.4}, "Zn": {"Vzz_1e21_V_per_m2": -0.47, "asymmetry": 0.99, "isotope": "67Zn", "quadrupole_coupling_size_MHz": 1.39, "highest_NQR_line_MHz": 0.368}}}, "structure": {"cell": {"a": 5.52, "b": 11.04, "c": 3.955}, "sites": [["Pt", "2a", 0, 0, 0], ["Pt", "4g", 0.0073, 0.2483, 0], ["Pt", "4h", 0.2461, 0.8721, 0.5], ["Au", "2c", 0, 0.5, 0], ["Zn", "4h", 0.247, 0.1264, 0.5]], "relaxed_in": "r²SCAN", "starting_structure": "a calculated one from the Alexandria database"}, "ground_state": {"method": "r²SCAN", "program": "dft", "energy_above_hull_meV_per_atom": 38, "magnetic_order": "none"}, "notes_on_the_results": {"notes": ["By Löwdin's projections in the DFT code, Au's d orbitals hold 9.67 electrons, and dxy + dx²−y² − (dxz + dyz)/2 − dz² is +0.05, with z along the axis of Vzz. These counts move charge from anions to cations, so they compare only between sites with like neighbours, and to about 0.03 electron. A positive imbalance makes Vzz more positive, but uneven p orbitals, which aren't counted, often outweigh it.", "The gradient at Pt1, Pt2 and Pt3 is what is left of large parts that cancel.", "The gradient at Au is less sure than the known error says. Those of linear gold(I) were 11 to 38% too small, and those of square-planar gold(III) up to 1.9 mm/s off, most of all where the measured one is near zero.", "At Pt1, Pt2, Pt3 and Zn, a coarser mesh of k-points may change the gradient by up to a quarter, or by 0.04 × 10²¹ V/m² where it is small.", "We haven't compared a gradient at Pt1, Pt2 and Pt3 with measurement, so the known error doesn't cover it.", "Where the asymmetry is near 1, Vzz's sign and axis say little."]}, "run_times": {"this_property": ["r²SCAN single point with electric field gradients (16 atoms, 800 k-points): 2.5 min on 4 vCPUs (Intel Xeon).", "r²SCAN single point with electric field gradients on a coarser k-mesh as a check (16 atoms, 378 k-points): 68 s on 4 vCPUs (Intel Xeon).", "r²SCAN single point (16 atoms, 378 k-points): 14 s on 16 vCPUs (AMD EPYC).", "Together these used 18 vCPU-minutes."]}}